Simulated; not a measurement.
{"formula": "Y3WAl3Ge2", "space_group": "P-62m", "property": "relaxed structure and formation energy", "method": {"name": "r²SCAN", "program": "dft", "known_error": "On alloys and other crystals with few anions or none in our tests, it missed measured formation enthalpies by 0.05 eV per atom and volumes by 1.5% on average. Its competing phases and elements may have used any of our builds. Put on one zero, their energies agreed within 0.13 meV per atom in nine of ten, but about one magnetic run in fifty ended in another state."}, "notes": ["A learned potential took the relaxation's first steps, and DFT finished it. No distortion of lower symmetry was looked for, except any that an order of spins or orbitals brings, so the crystal may be unstable against one.", "The values with spin–orbit coupling rest on a further run, with no atom moved and the spins started along c. All the others leave it out.", "The hull is built from a list of measured and predicted phases of these elements, in the same method. Most of those were relaxed by a learned potential and then loosely by DFT, which in a few left the potential's cell as it was.", "In our tests the cohesive energies of 22 transition metals missed by 0.4 eV per atom on average, and a compound carries its elements' errors in proportion.", "The states at the Fermi level are averaged over about 0.1 eV.", "Our list of phases has no other structure of this formula, so none was compared.", "The magnetic orders were compared without spin–orbit coupling, which is strong on W, and can change which is lowest.", "r²SCAN can give a metal moments that are too large, or that the real one lacks, and can choose the wrong order."], "caution": "Some of these results are doubtful; see the notes after them.", "structure": {"cell": {"a": 7.003, "c": 4.319}, "sites": [["Y", "3f", 0.4279, 0, 0], ["W", "1a", 0, 0, 0], ["Al", "3g", 0.7666, 0, 0.5], ["Ge", "2d", "1/3", "2/3", 0.5]], "relaxed_in": "r²SCAN", "before_relaxation": {"source": "a calculated one from the Alexandria database", "space_group": "P-62m", "cell": {"a": 7.016, "c": 4.33}, "sites": [["Y", "3f", 0.4306, 0, 0], ["W", "1a", 0, 0, 0], ["Al", "3g", 0.7676, 0, 0.5], ["Ge", "2d", "1/3", "2/3", 0.5]]}}, "values": {"formation_energy_eV_per_atom": -0.575, "energy_above_hull_meV_per_atom": 87, "cohesive_energy_eV_per_atom": 4.89, "band_gap_eV": 0.0, "states_at_fermi_level_per_eV_per_atom": 0.33, "unenhanced_sommerfeld_coefficient_mJ_per_K2_per_mol_of_atoms": 0.78, "density_g_per_cm3": 6.13, "volume_Å3_per_atom": 20.38, "magnetic_order": "antiferromagnetic", "kind_of_order_is_decided_in_this_method": false, "net_moment_μB_per_formula_unit": 0.0, "formation_energy_with_spin_orbit_eV_per_atom": -0.569, "band_gap_with_spin_orbit_eV": 0.0, "states_at_fermi_level_with_spin_orbit_per_eV_per_atom": 0.32, "dimensions_of_bonding": 3, "is_polar": false, "nearest_neighbours_Å": {"W–Al": 2.71, "Al–Ge": 2.75, "Y–W": 3.0}, "neighbours": {"Y": "1 W at 3.00 Å, 4 Ge at 3.00 Å, 6 Al (2 at 3.21 and 4 at 3.38 Å) and 4 Y at 3.61 Å", "W": "6 Al at 2.71 Å and 3 Y at 3.00 Å", "Al": "2 W at 2.71 Å, 2 Ge at 2.75 Å, 2 Al at 2.83 Å and 6 Y (2 at 3.21 and 4 at 3.38 Å)", "Ge": "3 Al at 2.75 Å and 6 Y at 3.00 Å"}, "lowest_mixture_of_other_formulas": [{"formula": "Y4Ge3", "space_group": "I-43d", "share_of_atoms": 0.518, "formation_energy_eV_per_atom": -1.013, "structure_is_by_analogy": true}, {"formula": "W3Al8", "space_group": "C2/m", "share_of_atoms": 0.349, "formation_energy_eV_per_atom": -0.2, "structure_is_by_analogy": true}, {"formula": "YAl2", "space_group": "Fd-3m", "share_of_atoms": 0.111, "formation_energy_eV_per_atom": -0.581, "structure_is_from": "the Materials Project"}, {"formula": "W3Al", "space_group": "Pm-3n", "share_of_atoms": 0.021, "formation_energy_eV_per_atom": -0.082, "structure_is_by_analogy": true}], "energy_above_that_mixture_meV_per_atom": 87}, "notes_on_the_results": {"notes": ["The formation energy is relative to hcp Y (ferromagnetic in r²SCAN, unlike the real metal; the moments lower that metal by about 40 meV per Y atom), bcc W, fcc Al and diamond Ge.", "The magnetic order is undecided, since the lowest states are too close to rank with confidence."]}, "run_times": {"relaxation_and_ground_state": ["The learned potential PET-MAD, first guess at the structure, which DFT may not use (9 atoms): 13 s on 4 vCPUs (AMD EPYC).", "r²SCAN single point, 8 runs (9 atoms): from 11 s (324 k-points, light settings) to 49 s (576 k-points, spin-polarised) on 4 vCPUs, summing to 3.3 min.", "r²SCAN single point, 4 runs (spin-polarised): from 16 s (18 atoms, 162 k-points, light settings) to 58 s (18 atoms, 288 k-points) on 16 vCPUs, summing to 3.0 min.", "r²SCAN relaxation (9 atoms, 243 k-points, spin-polarised, 6 steps): 12 s on 16 vCPUs (AMD EPYC).", "r²SCAN single point, 2 runs (18 atoms, 180 k-points, spin-polarised, light settings): 24 to 80 s each on 16 vCPUs (AMD EPYC).", "r²SCAN single point with band energies (18 atoms, 288 k-points, bands at 130 k-points, spin-polarised): 63 s on 16 vCPUs (AMD EPYC).", "r²SCAN single point with density of states (18 atoms, 48 k-points, 384-point k-mesh for the density of states, spin-polarised): 30 s on 16 vCPUs (AMD EPYC).", "r²SCAN+SOC single point with density of states (18 atoms, 48 k-points, 384-point k-mesh for the density of states): 70 s on 16 vCPUs (AMD EPYC).", "Together these used 2.3 vCPU-hours."]}}